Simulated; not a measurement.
{"formula": "Ba(NH3)(BH4)2", "space_group": "Pnma", "property": "Seebeck coefficient against doping and temperature", "of": {"carriers": "electrons"}, "method": {"name": "Boltzmann equation at a constant relaxation time, on HSE06's bands with spin–orbit coupling, as our own script fitted them to its levels and r²SCAN's", "program": "The DFT code and BoltzTraP2 26.3.1", "known_error": "In our only tests with gaps over 1 eV in r²SCAN, on three oxides and TiCoSb, whose gaps reach 2.2 eV, it fell short of all 14 measured coefficients, typically by a third."}, "notes": ["BoltzTraP2 interpolated the bands from 98 k-points that symmetry leaves distinct, and misses further points near the edges by about 2 meV.", "Each mass is that of one parabolic band with as many electrons and the same conductivity or Seebeck coefficient.", "The values without an axis are for grains of all orientations side by side.", "While one sign of carrier conducts, the coefficient depends on how the relaxation time changes with energy, and not on its length. The second set of values has scattering in proportion to the density of states, which in doped crystals missed measurements by more, nearly always falling short, and sometimes had the wrong sign.", "The highest power factor is sought among the dopings of 10¹⁷ to 10²¹ per cm³ that give the coefficient the carriers' own sign, and leave the Fermi level within 0.5 eV of the gap.", "Doping only moves the Fermi level in the static crystal's bands, which is crude at 10²¹ per cm³. Phonon drag and polarons are left out, and whether the crystal can be so doped or so heated isn't calculated.", "The remaining notes are on the crystal's structure and ground state.", "The gap in r²SCAN is typically 20 to 30% too narrow, by our tests."], "caution": "The crystal's structure or ground state is in some doubt; see the notes after the results.", "structure": {"cell": {"a": 12.733, "b": 5.007, "c": 9.178}, "sites": [["Ba", "4c", 0.1598, 0.25, 0.073], ["B", "4c", 0.228, 0.25, 0.3921], ["B", "4c", 0.4737, 0.25, 0.6603], ["N", "4c", 0.3813, 0.25, 0.0568], ["H", "4c", 0.1334, 0.25, 0.3718], ["H", "4c", 0.244, 0.25, 0.5233], ["H", "4c", 0.3921, 0.25, 0.7296], ["H", "4c", 0.4032, 0.25, 0.9504], ["H", "4c", 0.4503, 0.25, 0.5306], ["H", "8d", 0.0248, 0.0498, 0.8136], ["H", "8d", 0.0852, 0.5877, 0.6039], ["H", "8d", 0.2328, 0.5518, 0.835]], "relaxed_in": "r²SCAN", "starting_structure": "a measured one from the Crystallography Open Database"}, "values": {"net_doping_per_cm3": [1e+18, 1e+19, 1e+20, 1e+21], "seebeck_coefficient_microvolt_per_K": {"300 K": [-666, -468, -274, -97], "600 K": [-729, -530, -332, -133], "900 K": [-760, -562, -363, -164]}, "seebeck_coefficient_with_scattering_by_density_of_states_microvolt_per_K": {"300 K": [-599, -401, -213, -72], "600 K": [-688, -490, -294, -104], "900 K": [-730, -531, -333, -138]}, "seebeck_coefficient_by_axis_microvolt_per_K": {"a": {"300 K": [-667, -469, -275, -98], "600 K": [-733, -535, -336, -139], "900 K": [-767, -569, -370, -173]}, "b": {"300 K": [-693, -495, -300, -106], "600 K": [-738, -539, -340, -133], "900 K": [-762, -563, -364, -162]}, "c": {"300 K": [-643, -445, -251, -84], "600 K": [-715, -517, -319, -126], "900 K": [-751, -553, -355, -158]}}, "conductivity_over_relaxation_time_1e18_per_ohm_m_s": {"300 K": [0.013, 0.13, 1.3, 11], "600 K": [0.01, 0.1, 1.0, 8.6], "900 K": [0.0076, 0.076, 0.75, 6.5]}, "conductivity_over_relaxation_time_by_axis_1e18_per_ohm_m_s": {"a": {"300 K": [0.012, 0.12, 1.2, 11], "600 K": [0.0098, 0.098, 0.97, 8.5], "900 K": [0.0076, 0.076, 0.75, 6.6]}, "b": {"300 K": [0.012, 0.12, 1.2, 13], "600 K": [0.011, 0.11, 1.1, 9.6], "900 K": [0.0081, 0.081, 0.8, 7.1]}, "c": {"300 K": [0.015, 0.15, 1.4, 10], "600 K": [0.0099, 0.099, 0.97, 7.8], "900 K": [0.0071, 0.071, 0.7, 5.9]}}, "fermi_level_above_the_conduction_band_bottom_eV": {"300 K": [-0.13, -0.07, -0.01, 0.08], "600 K": [-0.33, -0.21, -0.09, 0.06], "900 K": [-0.54, -0.37, -0.19, 0.01]}, "conductivity_mass_in_electron_masses": {"300 K": [2.2, 2.2, 2.2, 2.5], "600 K": [2.8, 2.8, 2.8, 3.3], "900 K": [3.7, 3.7, 3.8, 4.3]}, "seebeck_mass_in_electron_masses": {"300 K": [3.8, 3.8, 3.8, 3.5], "600 K": [3.1, 3.1, 3.1, 2.6], "900 K": [2.6, 2.6, 2.6, 2.3]}, "highest_power_factor_over_relaxation_time_1e10_W_per_m_K2_s": {"300 K": 13, "600 K": 18, "900 K": 18}, "doping_at_that_power_factor_per_cm3": {"300 K": 4e+20, "600 K": 5e+20, "900 K": 7e+20}, "seebeck_coefficient_at_that_power_factor_microvolt_per_K": {"300 K": -157, "600 K": -190, "900 K": -194}, "gap_of_these_bands_eV": 7.27}, "ground_state": {"method": "r²SCAN", "program": "dft", "energy_above_hull_meV_per_atom": 0, "magnetic_order": "none"}, "notes_on_the_results": {"notes": ["The bands are r²SCAN's, corrected by a fit to HSE06's own levels at 35 k-points. Near the edges the fit misses a point that is left out of it by about 7 meV, on average.", "The bands have a gap of 7.27 eV, against a gap of 6.35 eV in r²SCAN with spin–orbit coupling.", "Within 0.3 eV of their bottom, the conduction bands have minima at Γ (one valley), at a point near k = (0, 0, 0.38) (2 valleys, 0.03 eV higher), at the zone-boundary point k = (0, 0, 0.5) (one valley, 0.06 eV higher), at a point near k = (0, 0.19, 0) (2 valleys, 0.07 eV higher) and further off at other points. Here k is in the reciprocal axes of the conventional cell. Near the valence band's top the fit misses one of HSE06's own levels by 41 meV. Valleys with a barrier of under 15 meV between them count as one.", "The remaining notes are on the crystal's structure and ground state.", "Its volume ends 5% smaller than in the measured structure from which it began, which is beyond the usual error.", "The crystal's relaxation began in space group P2_12_12_1 with 60 atoms in the primitive cell, and ended within 0.03 Å of the higher symmetry of space group Pnma."]}, "run_times": {"this_property": ["r²SCAN+SOC single point with band energies, 5 runs (60 atoms, 16 k-points): from 34 s (bands at 5 k-points) to 4.7 min (bands at 92 k-points) on 16 vCPUs (Intel Xeon), summing to 7.5 min.", "Gaussian-process model of a hybrid's correction to the bands, 3 runs: 1 to 2 s each on 4 vCPUs (Intel Xeon), summing to 4 s.", "HSE06+SOC single point with band energies, 2 runs (60 atoms, 8 k-points, light settings): 3.2 min (bands at 12 k-points) and 7.3 min (bands at 18 k-points) on 32 vCPUs (Intel Xeon).", "BoltzTraP2, band interpolation and Boltzmann transport (60 atoms, 35 bands, 98 irreducible k-points): 5 s on 4 vCPUs (Intel Xeon).", "BoltzTraP2, band interpolation and search for valleys (60 atoms, 35 bands, 98 irreducible k-points): 2 s on 4 vCPUs (Intel Xeon).", "Together these used 7.6 vCPU-hours."]}}